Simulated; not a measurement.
{"formula": "MgSc2MoO6", "space_group": "P1", "property": "infrared spectrum", "method": {"name": "r²SCAN+U (U = 2.7 eV on Mo), from the harmonic vibrations at Γ and the Born charges, with those charges from Berry phases, and with the electronic permittivity in HSE06", "program": "dft", "known_error": "In our tests of r²SCAN on 200 measured infrared and Raman lines of 41 crystals, half of the frequencies were within 1.6% and nine in ten within 7%, soft ones worst, but no intensity was compared with a measurement; none of those tests was on a magnet."}, "notes": ["In our tests HSE06's electronic permittivity was 5% below the measured one in MnO, and 7 to 25% below PBEsol+U's in four oxides.", "By symmetry, the optical modes are 27A, seen in both Raman and infrared spectra.", "Only a few kinds of bond are examined in naming a mode's motion, so it may also stretch others.", "The lines are at their harmonic, transverse frequencies. Stability away from Γ wasn't calculated. Intensities are areas, averaged over directions and for a mole of the formula as it's written. A relative one has the largest as 100. Only the main shares of the kinetic energy are given.", "The remaining notes are on the crystal's structure and ground state.", "The gap in r²SCAN+U may be too narrow, but a U on Mo or W can also open a gap in a crystal that is really a metal.", "r²SCAN+U can choose the wrong magnetic order, or give one to a crystal that really has none."], "values": {"infrared_active_lines": 27, "strongest_line_cm-1": 445, "its_intensity_km_per_mol": 1538, "total_intensity_km_per_mol": 10543, "highest_polar_longitudinal_frequency_cm-1": 758, "lines": [{"frequency_cm-1": 199, "symmetry": "A", "relative_intensity": 0, "raman_active": true, "kinetic_energy": "Sc 54%, Mo 31%"}, {"frequency_cm-1": 233, "symmetry": "A", "relative_intensity": 2, "raman_active": true, "kinetic_energy": "Sc 35%, O 33%, Mo 28%"}, {"frequency_cm-1": 240, "symmetry": "A", "relative_intensity": 4, "raman_active": true, "kinetic_energy": "Sc 60%, Mo 20%, O 17%"}, {"frequency_cm-1": 263, "symmetry": "A", "relative_intensity": 14, "raman_active": true, "kinetic_energy": "O 53%, Sc 17%, Mo 16%"}, {"frequency_cm-1": 268, "symmetry": "A", "relative_intensity": 20, "raman_active": true, "kinetic_energy": "O 45%, Sc 37%"}, {"frequency_cm-1": 277, "symmetry": "A", "relative_intensity": 20, "raman_active": true, "kinetic_energy": "Sc 63%, Mg 19%"}, {"frequency_cm-1": 289, "symmetry": "A", "relative_intensity": 46, "raman_active": true, "kinetic_energy": "Sc 41%, O 31%, Mg 24%"}, {"frequency_cm-1": 299, "symmetry": "A", "relative_intensity": 5, "raman_active": true, "kinetic_energy": "O 50%, Sc 39%"}, {"frequency_cm-1": 311, "symmetry": "A", "relative_intensity": 41, "raman_active": true, "kinetic_energy": "Mg 45%, O 42%"}, {"frequency_cm-1": 319, "symmetry": "A", "relative_intensity": 57, "raman_active": true, "kinetic_energy": "O 64%, Sc 20%"}, {"frequency_cm-1": 340, "symmetry": "A", "relative_intensity": 33, "raman_active": true, "kinetic_energy": "O 66%, Mg 17%"}, {"frequency_cm-1": 354, "symmetry": "A", "relative_intensity": 13, "raman_active": true, "kinetic_energy": "O 45%, Mg 34%, Sc 18%"}, {"frequency_cm-1": 358, "symmetry": "A", "relative_intensity": 45, "raman_active": true, "kinetic_energy": "O 51%, Mg 34%"}, {"frequency_cm-1": 371, "symmetry": "A", "relative_intensity": 6, "raman_active": true, "kinetic_energy": "O 63%, Mg 17%"}, {"frequency_cm-1": 385, "symmetry": "A", "relative_intensity": 4, "raman_active": true, "kinetic_energy": "O 59%, Sc 24%"}, {"frequency_cm-1": 414, "symmetry": "A", "relative_intensity": 67, "raman_active": true, "kinetic_energy": "O 68%", "motion": "stretches Sc–O"}, {"frequency_cm-1": 419, "symmetry": "A", "relative_intensity": 51, "raman_active": true, "kinetic_energy": "O 77%, Sc 18%", "motion": "stretches Sc–O"}, {"frequency_cm-1": 445, "symmetry": "A", "relative_intensity": 100, "raman_active": true, "kinetic_energy": "O 89%", "motion": "stretches Sc–O and Mo–O"}, {"frequency_cm-1": 458, "symmetry": "A", "relative_intensity": 40, "raman_active": true, "kinetic_energy": "O 91%", "motion": "stretches Sc–O"}, {"frequency_cm-1": 463, "symmetry": "A", "relative_intensity": 40, "raman_active": true, "kinetic_energy": "O 86%", "motion": "stretches Sc–O and Mo–O"}, {"frequency_cm-1": 508, "symmetry": "A", "relative_intensity": 26, "raman_active": true, "kinetic_energy": "O 87%", "motion": "stretches Mo–O"}, {"frequency_cm-1": 519, "symmetry": "A", "relative_intensity": 6, "raman_active": true, "kinetic_energy": "O 95%", "motion": "stretches Sc–O and Mo–O"}, {"frequency_cm-1": 523, "symmetry": "A", "relative_intensity": 20, "raman_active": true, "kinetic_energy": "O 93%", "motion": "stretches Mo–O and Sc–O"}, {"frequency_cm-1": 552, "symmetry": "A", "relative_intensity": 8, "raman_active": true, "kinetic_energy": "O 93%", "motion": "stretches Mo–O and Sc–O"}, {"frequency_cm-1": 569, "symmetry": "A", "relative_intensity": 12, "raman_active": true, "kinetic_energy": "O 95%", "motion": "stretches Mo–O and Sc–O"}, {"frequency_cm-1": 607, "symmetry": "A", "relative_intensity": 2, "raman_active": true, "kinetic_energy": "O 99%", "motion": "stretches Sc–O"}, {"frequency_cm-1": 678, "symmetry": "A", "relative_intensity": 2, "raman_active": true, "kinetic_energy": "O 100%", "motion": "stretches Mo–O"}]}, "structure": {"cell": {"a": 5.254, "b": 5.256, "c": 5.57, "alpha": 117.36, "beta": 90.37, "gamma": 119.53}, "sites": [["Mg", "1a", 0, 0, 0], ["Sc", "1a", 0.2052, 0.4234, 0.6326], ["Sc", "1a", 0.7142, 0.4241, 0.1383], ["Mo", "1a", 0.5073, 0.0109, 0.5181], ["O", "1a", 0.1089, 0.505, 0.3098], ["O", "1a", 0.3007, 0.1933, 0.8045], ["O", "1a", 0.3989, 0.1902, 0.3172], ["O", "1a", 0.6018, 0.91, 0.8107], ["O", "1a", 0.7853, 0.9049, 0.3196], ["O", "1a", 0.8987, 0.5106, 0.8154]], "relaxed_in": "r²SCAN+U (U = 2.7 eV on Mo)", "starting_structure": "a calculated one from the Alexandria database"}, "ground_state": {"method": "r²SCAN+U", "program": "dft", "energy_above_hull_meV_per_atom": 53, "magnetic_order": "antiferromagnetic"}, "notes_on_the_results": {"notes": ["The Born charges, as means over directions and each element's atoms, are 2.33 for Mg, 3.95 for Sc, 4.38 for Mo and −2.43 for O. A line's dipole needn't follow from the mean Born charges, since their principal values run from 2.86 to 4.48 for Sc, from 3.51 to 5.07 for Mo and from −3.92 to −1.34 for O."]}, "run_times": {"this_property": ["r²SCAN+U finite-difference Γ-point phonons with their ground state (20 atoms, 72 k-points, spin-polarised): 13 min on 16 vCPUs (AMD EPYC).", "r²SCAN+U single point with Berry-phase polarisation, 61 runs (20 atoms, 144 k-points, spin-polarised): 24 s to 1.8 min each on 16 vCPUs, summing to 42 min.", "HSE06 single point (20 atoms, 24 k-points, spin-polarised): 4.8 min on 16 vCPUs (Intel Xeon).", "HSE06 DFPT permittivity and Born charges with their ground state (20 atoms, 24 k-points, further k-points of its own for the field's response, spin-polarised): 3.1 min on 32 vCPUs (AMD EPYC).", "Together these used 18 vCPU-hours."]}}